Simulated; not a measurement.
{"formula": "La3MoN5", "space_group": "I4/mcm", "property": "electronic permittivity and Born charges", "method": {"name": "HSE06 perturbation theory, with the ions held, on the structure from r²SCAN", "program": "dft", "known_error": "In our tests of HSE06 on 19 crystals without moments, the electronic permittivity was typically 2% from the measured one, and at worst 35% too low."}, "notes": ["The indices and the reflectance, at normal incidence, hold well below the gap and above the vibrations, and the polarisability is by Clausius and Mossotti's relation. A single permittivity is a mean over directions, and the single index and the reflectance follow from the mean electronic permittivity. The principal indices are listed lowest first, and the birefringence is their spread.", "Tensors have x along a and y in the plane of a and b, and a Born tensor is that of the atom at its site's listed position, with a row for each direction of the field. An element's sites are numbered in the structure's order."], "caution": "Some of these results are doubtful; see the notes after them.", "values": {"electronic_permittivity": 8.07, "refractive_index": 2.84, "principal_refractive_indices": [2.803, 2.803, 2.914], "birefringence": 0.11, "reflectance_below_the_gap": 0.23, "electronic_polarisability_Å3_per_formula_unit": 23.7, "electronic_permittivity_tensor": [[7.86, 0, 0], [0, 7.86, 0], [0, 0, 8.49]], "born_charges_e": [{"site": "La1", "mean": 3.94, "tensor": [[4.11, 0, 0], [0, 4.11, 0], [0, 0, 3.59]]}, {"site": "La2", "mean": 4.53, "tensor": [[4.39, 0.06, 0], [0.06, 4.39, 0], [0, 0, 4.8]]}, {"site": "Mo", "mean": 4.11, "tensor": [[3.57, 0, 0], [0, 3.57, 0], [0, 0, 5.18]]}, {"site": "N1", "mean": -4.32, "tensor": [[-4.46, 0.81, 0], [-0.81, -4.46, 0], [0, 0, -4.05]]}, {"site": "N2", "mean": -3.19, "tensor": [[-3.0, -0.75, -1.02], [-0.75, -3.0, -1.02], [-1.42, -1.42, -3.58]]}]}, "structure": {"cell": {"a": 6.937, "c": 11.738}, "sites": [["La", "4a", 0, 0, 0.25], ["La", "8h", 0.1783, 0.6783, 0], ["Mo", "4b", 0, 0.5, 0.25], ["N", "4c", 0, 0, 0], ["N", "16l", 0.149, 0.649, 0.3462]], "relaxed_in": "r²SCAN", "starting_structure": "a calculated one from the Open Quantum Materials Database"}, "ground_state": {"method": "r²SCAN", "program": "dft", "energy_above_hull_meV_per_atom": 12, "magnetic_order": "none"}, "notes_on_the_results": {"notes": ["Those differ slightly, which adds to the error of any difference between the runs, and can by itself fail a check.", "The field's k-mesh was a little too coarse. So HSE06's response is corrected by two thirds of the change that r²SCAN shows from that mesh to a converged one, since HSE06's electronic permittivity changed by about that share in our tests. Uncorrected, the mean electronic permittivity is 7.93.", "Where the gap without exact exchange is narrow or closed, as it is here, HSE06's electronic permittivity can be far off.", "The structure's stability wasn't tested in HSE06. In r²SCAN a vibration at Γ is imaginary, at 115i cm⁻¹.", "The remaining notes are on the crystal's structure and ground state.", "At its size, the gap in r²SCAN is typically 20 to 40% too narrow, by our tests, and can be under half the real one."]}, "run_times": {"this_property": ["HSE06 single point (18 atoms, 32 k-points): 19 s on 16 vCPUs (AMD EPYC).", "HSE06 DFPT permittivity and Born charges with their ground state (18 atoms, 32 k-points): 7.1 min on 32 vCPUs (AMD EPYC).", "r²SCAN DFPT permittivity and Born charges with their ground state (18 atoms, 32 k-points): 80 s on 16 vCPUs (AMD EPYC).", "r²SCAN DFPT permittivity and Born charges with their ground state (18 atoms, 75 k-points, further k-points of its own for the field's response): 34 s on 16 vCPUs (AMD EPYC).", "Together these used 4.4 vCPU-hours."]}}